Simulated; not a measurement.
{"reaction": "[Si(C₃H₂O₄)(C₃H₃O₄)(OH)(H₂O)₂] ⇌ [Si(C₃H₂O₄)₂(OH)(H₂O)]⁻ + H₂O + H⁺", "what": "Loss of a proton from Si(IV) with 2 × malonate, at a net charge of 0", "ligand": {"name": "malonate", "as_a_neutral_molecule": "C₃H₄O₄", "SMILES_without_its_movable_protons,_and_with_its_donors_numbered": "[O-:1]C(=[O:2])CC([O-:3])=[O:4]"}, "about": "An equilibrium in water at 25 °C and infinite dilution, of the sort that decides what wet etches, cleans and polishes dissolve and keep in solution. A complex here has one central atom, and is given in its lowest form found, with whatever number of bound waters that has. Ions and ligands are crossed to fill series, so many of these species would really precipitate, polymerise or react further, or form too slowly to be seen, and none of that is considered.", "series": ["Loss of a proton from M(IV) with 2 × malonate, at a net charge of 0", "Loss of a proton from Si(IV) with 2 × L, at a net charge of 0", "Loss of a proton from Si(IV) with n × malonate, at a net charge of 0", "Loss of a proton from Si(IV) with 2 × malonate, at a net charge of q"], "method": {"solvent": "There are two models of the water, both inside a continuum. The fuller one gives each solute 12 explicit outer waters, beyond any that are bound to its centre. The other has no outer waters. The continuum has no hydrogen bonds, and hydrates small or highly charged ions too weakly, so without outer waters a reaction that neutralises charge is often too favourable by many powers of ten.", "structures": "The learned potential OrbMol-v2, with a cheap continuum and corrections from DFT, searched the number of bound waters, the donors, the protons' places, the shape and the conformation. The lowest forms were then relaxed in B3LYP-D4 by PySCF, in C-PCM water with SMD's radii, with def2-SVP on H to F, def2-TZVP on heavier atoms (less the main groups' f functions), and diffuse functions on N, chalcogens and halogens. They were ranked by their free energy in ωB97M-V, the main method, less 8 kJ/mol for each bound water, which is our estimate of its gain from outer waters. The lowest was given outer waters, as were any close second and any likely form with one or two more bound waters, which may last only among outer ones. The lowest of those was then taken, by that method and the potential's vibrations, or by DFT's own where those were in doubt. It's used in every method. The model with no outer waters uses the form from which that cluster was begun, which needn't be its own lowest. Except under its clusters, a species is described below as it is with no outer waters.", "outer_waters": "The learned potential searched about 250 arrangements of the outer waters on that form, and B3LYP-D4 relaxed the whole of the likeliest cluster in which the solute keeps its protons and ligands. Its vibrations are from one-sided differences of DFT's forces, less the potential's estimate of their anharmonic error. A solute X has the chemical potential of X(H₂O)₁₂, less that of (H₂O)₁₂ at a twelfth of the liquid's concentration. One minimum so stands for the liquid's many arrangements. Bound waters may come off as it relaxes, which leaves more than 12 outer ones, and those further ones are subtracted at water's own chemical potential. The solute's conformation isn't searched again among the waters, so it may keep an inner hydrogen bond that they would really open. A free ligand, or an ion with only water's ligands, usually has the mean of two or three independent searches. Any CCSD(T) value with outer waters is ωB97M-V's, plus what CCSD(T) changes in the reaction without them, in which each proton is for this counted as H₃O⁺ less H₂O. There is none if a species has another form among the waters.", "free_energies": "All methods share the terms for nuclear motion: a rigid rotor with B3LYP-D4's unscaled harmonic vibrations, from differences of its forces, with Grimme's free-rotor entropy for modes under about 100 cm⁻¹. Small imaginary wavenumbers, which waters' nearly free turns often give, count as real. The terms include the spin's multiplicity and the symmetry number, which for a complex and its clusters is that of its donors on the nearest ideal polyhedron, halved if it's chiral and its ligand isn't. A linear complex has the whole molecule's, if that is larger. Other forms, conformers and orbital degeneracy aren't counted. Solutes are at 1 mol/L, and water is the pure liquid.", "energies": "Final energies are single points by PySCF, in the def2-TZVPD basis with density fitting, in SMD's continuum of water at 25 °C, with SMD18's radii for Br and I and at least 2 Å for each metal. Elements past Kr have def2's scalar-relativistic core potentials, and there is no other relativity, no spin–orbit coupling and no counterpoise correction. The second continuum is C-PCM, with 1.2 times the van der Waals radii (1.32 Å for H, and at least 2.4 Å for metals) and no surface tensions. The values in a vacuum are on the same structures. There most ions with two or more negative charges don't bind their last electrons, which only the basis holds in. CCSD(T) is a composite estimate of its basis limit in a vacuum, with ωB97M-V's solvation energy added: Hartree–Fock in quadruple zeta, MP2's correlation extrapolated from triple and quadruple zeta (both by PySCF), and Psi4's DLPNO-CCSD(T) less its local MP2 in triple zeta, with its normal cut-offs, but for a tight one on pairs and looser ones on triples. The bases are jun-cc-pV(n+d)Z for H, B to F and Al to Cl, cc-pwCVnZ for the d block, and aug-cc-pwCVnZ less its highest diffuse shell for the heavier p block, with core potentials from Cu on. The d block's outer cores and the heavier p block's d shells are correlated, and other cores are frozen. On 14 small reactions of ours, the local approximation was 0.014 eV (0.6% of their mean size) from canonical CCSD(T) on average, and at most 0.04 eV (3%), and bound every complex a little too weakly.", "water": "With outer waters, a water molecule's chemical potential is the step from (H₂O)₁₂ to (H₂O)₁₃, by the means of about 16 searches of each. Without them, it's that of one molecule in the continuum, at 55.34 mol/L.", "protons": "With outer waters, the proton's chemical potential is calculated, as the step from (H₂O)₁₂ to H⁺(H₂O)₁₂. Without them it isn't calculated: its hydration free energy is −1112.5 kJ/mol, which Tissandier and colleagues derived from measurements (as given by Kelly, Cramer and Truhlar, J. Phys. Chem. B 111, 408).", "properties": "Charges, spins and Wiberg's bond orders are of ωB97M-V's orbitals in SMD, in intrinsic atomic orbitals that are built on the free atoms' Hartree–Fock orbitals. The frontier levels are that calculation's too, where the lowest empty one is often a diffuse state, and the dipole is about the centre of mass.", "tests": "Of 464 species that were searched again with twice the starts, 13 came out over 14 kJ/mol lower with outer waters, which is 2.5 powers of ten in a constant, and 13 as much higher. The largest fall was 25 kJ/mol. Of 925 searches of outer waters on ions that had several, 1 ended over 25 kJ/mol above their middle one, or the lower of two. Such a stray is left out, but wouldn't be noticed in a complex with a ligand, which nearly always has only one. In 189 reactions with no outer waters, ωB97M-V/def2-QZVPPD was 2.9 kJ/mol from the main method on average (4.2% of their free energies' mean size). In 189 reactions with no outer waters, ωB97M-V by Psi4 was 0.9 kJ/mol from the main method on average (1.3% of their free energies' mean size).", "runs": "The runs below include those on rival forms, whose warnings needn't apply to the forms that are used."}, "results": [{"model": "with 12 outer waters", "equation": "[Si(C₃H₂O₄)(C₃H₃O₄)(OH)(H₂O)₂] ⇌ [Si(C₃H₂O₄)₂(OH)(H₂O)]⁻ + H₂O + H⁺", "known_error": "Against 183 pKa values of complexes and oxoacids that were measured, or follow from measured constants, ωB97M-V's values with 12 outer waters were 1.6 powers of ten off on average (26% of their mean size), with a mean error of −0.3. The other methods' average misses were: PBE0-D3(BJ) 2.2, r²SCAN-D4 2.6, CCSD(T) 2.1 (on 81). Between like-charged cases that differ only in the ion or the ligand, the 1548 changes were off by 55% of their measured mean size, and 90% of the 1221 of a power of ten or more had the right sign. Within one oxidation state, the 563 changes were off by 80% of their measured mean size, and 85% of the 362 of a power of ten or more had the right sign. The check of ωB97M-V, whose marks were 2 powers of ten, 50% and 85%, was missed. For the 50 with this case's charges, the mean error was −1.0, with a standard deviation of 2.2. Too few have this ion or this ligand to give an error for those.", "scatter": "Independent searches of one solute's outer waters scatter by about 6 kJ/mol, which here is a standard deviation of about 1.4 in the value.", "pKa": {"ωB97M-V": -4.7, "PBE0-D3(BJ)": -4.7, "r²SCAN-D4": -4.3, "CCSD(T)": -4.8}, "agreement": "The 4 methods agree in sign, and span 0.5, or 11% of ωB97M-V's value. They share the structures and the model of the water, whose errors aren't in that spread."}, {"model": "with no outer waters", "equation": "[Si(C₃H₂O₄)(C₃H₃O₄)(OH)(H₂O)₂] ⇌ [Si(C₃H₂O₄)₂(OH)(H₂O)]⁻ + H₂O + H⁺", "known_error": "Against 184 pKa values of complexes and oxoacids that were measured, or follow from measured constants, ωB97M-V's values with no outer waters were 3.7 powers of ten off on average (61% of their mean size), with a mean error of −1.6. The other methods' average misses were: PBE0-D3(BJ) 3.7, r²SCAN-D4 3.6, LC-ωPBE-D3(BJ) 3.8, CCSD(T) 4.3 (on 98). Between like-charged cases that differ only in the ion or the ligand, the 1583 changes were off by 91% of their measured mean size, and 87% of the 1256 of a power of ten or more had the right sign. Within one oxidation state, the 564 changes were off by 118% of their measured mean size, and 85% of the 363 of a power of ten or more had the right sign. The check of ωB97M-V, whose marks were 2 powers of ten, 50% and 85%, was missed. For the 51 with this case's charges, the mean error was −1.4, with a standard deviation of 3.9. Too few have this ion or this ligand to give an error for those.", "pKa": {"ωB97M-V": -8.4, "PBE0-D3(BJ)": -5.5, "r²SCAN-D4": -5.9, "LC-ωPBE-D3(BJ)": -6.3, "CCSD(T)": -6.9}, "agreement": "The 5 methods agree in sign, and span 2.9, or 35% of ωB97M-V's value. They share the structures and the model of the water, whose errors aren't in that spread.", "in_another_continuum": {"ωB97M-V in C-PCM": -7.8}}], "free_energy's_parts_kJ_per_mol": {"ωB97M-V energy in a vacuum": 1300.3, "ωB97M-V SMD solvation": -154.0, "the protons' cited hydration": -1112.5, "B3LYP-D4 nuclear motion, with spin and symmetry": -81.9, "total with no outer waters": -48.1, "ωB97M-V change to the model with outer waters": 21.4, "total with 12 outer waters": -26.8}, "species": [{"species": "[Si(C₃H₂O₄)(C₃H₃O₄)(OH)(H₂O)₂]", "spin": "singlet", "coordination_number": 6, "shape": "octahedral", "opposite_each_other": ["H₂O and OH", "H₂O and carboxyl O of C₃H₂O₄", "carboxyl O of C₃H₂O₄ and carboxyl O of C₃H₃O₄"], "bonds_to_the_centre": [{"donor": "carboxyl O of C₃H₂O₄", "B3LYP-D4_lengths_Å": [1.75, 1.761], "ωB97M-V_bond_orders": [0.54, 0.52]}, {"donor": "carboxyl O of C₃H₃O₄", "B3LYP-D4_lengths_Å": [1.779], "ωB97M-V_bond_orders": [0.5]}, {"donor": "OH", "B3LYP-D4_lengths_Å": [1.681], "ωB97M-V_bond_orders": [0.67]}, {"donor": "H₂O", "B3LYP-D4_lengths_Å": [1.864, 1.932], "ωB97M-V_bond_orders": [0.43, 0.39]}], "ωB97M-V_charges_e": {"Si": 1.84, "C₃H₃O₄": -0.44, "C₃H₂O₄": -1.23, "H₂O, on average": 0.18, "OH": -0.53}, "the_ligands'_movable_protons_are_on": {"carboxyl O": 1}, "most_positive_proton": {"on": "O", "ωB97M-V_charge_e": 0.452, "B3LYP-D4_bond_length_Å": 0.973}, "ωB97M-V_levels_eV": {"highest filled": -10.4, "lowest empty": 0.689}, "ωB97M-V_dipole_D": 12.63, "ωB97M-V_SMD_solvation_energy_kJ_per_mol": -159.8, "CCSD_T1_diagnostic": 0.0152, "B3LYP-D4_zero_point_energy_kJ_per_mol": 500.2, "symmetry_number": 0.5, "searched": {"relaxations by the learned potential": 924, "constitutions ranked by DFT": 75, "forms that DFT began to relax": 13}, "other_forms": [{"form": "[Si(C₃H₃O₄)₂(OH)₂]", "spin": "singlet", "shape": "tetrahedral", "donors": {"carboxyl O of C₃H₃O₄": 2, "OH": 2}, "the_ligands'_movable_protons_are_on": {"carboxyl O": 2}, "free_energy_above_it_with_no_outer_waters_kJ_per_mol": {"ωB97M-V": -18.7, "PBE0-D3(BJ)": -15.6, "r²SCAN-D4": -10.3, "LC-ωPBE-D3(BJ)": -14.8}}, {"form": "[Si(C₃H₂O₄)₂(H₂O)₂]", "spin": "singlet", "shape": "octahedral", "donors": {"carboxyl O of C₃H₂O₄": 4, "H₂O": 2}, "free_energy_above_it_with_no_outer_waters_kJ_per_mol": {"ωB97M-V": -7.5, "PBE0-D3(BJ)": -5.7, "r²SCAN-D4": -1.0, "LC-ωPBE-D3(BJ)": -11.7}}], "B3LYP-D4_harmonic_wavenumbers_cm⁻¹": "33 49 54 74 87 97 106 129 173 212 226 239 248 260 307 309 329 343 365 385 396 413 422 434 438 450 464 493 508 530 562 591 605 640 640 689 714 762 764 780 816 822 908 911 920 966 969 979 985 1005 1083 1176 1178 1184 1276 1294 1315 1363 1370 1380 1407 1425 1569 1610 1675 1697 1721 1734 2873 3053 3076 3144 3166 3226 3681 3747 3768 3831", "B3LYP-D4_atoms_Å": "Si 0.000 0.000 0.000; O 3.448 1.738 0.239; C 3.781 1.601 1.407; O 5.044 1.657 1.799; C 2.837 1.366 2.567; C 1.406 1.298 2.098; O 1.159 0.288 1.318; O 0.572 2.156 2.403; H 2.974 2.171 3.302; H 3.119 0.414 3.046; O 1.146 -1.120 -0.703; C 0.926 -2.023 -1.630; O 1.814 -2.782 -1.995; C -0.471 -2.109 -2.211; C -1.207 -0.794 -2.363; O -1.000 0.123 -1.444; O -1.980 -0.597 -3.290; H -0.445 -2.635 -3.171; H -1.065 -2.720 -1.509; O -1.102 1.336 0.691; O 0.995 1.434 -0.830; O -0.855 -1.213 0.790; H -1.685 -0.937 1.201; H 5.629 1.818 1.033; H -1.498 1.965 0.063; H -0.642 1.848 1.439; H 1.938 1.550 -0.525; H 0.967 1.489 -1.800", "forms_compared_with_outer_waters": {"about": "Each is from its own search, and as DFT left it. Their free energies are by ωB97M-V and the learned potential's vibrations, and are unsure by about 10 kJ/mol. ", "forms": [{"form": "[Si(C₃H₂O₄)(C₃H₃O₄)(OH)(H₂O)₂]", "spin": "singlet", "shape": "octahedral", "donors": {"carboxyl O of C₃H₃O₄": 1, "carboxyl O of C₃H₂O₄": 2, "H₂O": 2, "OH": 1}, "the_ligands'_movable_protons_are_on": {"carboxyl O": 1}, "free_energy_kJ_per_mol": 0}, {"form": "[Si(C₃H₃O₄)₂(OH)₂]", "spin": "singlet", "shape": "tetrahedral", "donors": {"carboxyl O of C₃H₃O₄": 2, "OH": 2}, "the_ligands'_movable_protons_are_on": {"carboxyl O": 2}, "free_energy_kJ_per_mol": 12}]}, "its_clusters_with_outer_waters": [{"hydrogen_bonds_given_to_the_outer_waters": 4, "hydrogen_bonds_taken_from_them": 6, "ωB97M-V_charge_on_them_e": 0.22, "B3LYP-D4_bonds_to_the_centre_Å": {"carboxyl O of C₃H₂O₄": [1.772, 1.785], "carboxyl O of C₃H₃O₄": [1.799], "OH": [1.696], "H₂O": [1.822, 1.855]}, "ωB97M-V_chemical_potential_less_that_with_no_outer_waters_kJ_per_mol": -40.2}], "the_first_cluster's_B3LYP-D4_atoms_Å": "Si 0.000 0.000 0.000; O 3.385 1.775 0.653; C 3.747 1.534 1.808; O 4.879 1.938 2.311; C 2.904 0.722 2.774; C 1.465 0.746 2.318; O 1.198 -0.055 1.341; O 0.650 1.543 2.807; H 3.009 1.129 3.786; H 3.291 -0.310 2.760; O 1.091 -1.096 -0.892; C 0.832 -1.801 -1.953; O 1.721 -2.426 -2.534; C -0.596 -1.833 -2.456; C -1.304 -0.496 -2.407; O -1.036 0.292 -1.408; O -2.114 -0.168 -3.273; H -0.635 -2.245 -3.469; H -1.157 -2.508 -1.786; O -1.019 1.254 0.843; O 1.032 1.398 -0.649; O -0.899 -1.292 0.631; H -1.843 -1.085 0.796; H 5.429 2.522 1.664; H -1.307 2.109 0.292; H -0.608 1.538 1.706; H 1.900 1.518 -0.187; H 1.239 1.397 -1.672; O -1.777 3.259 -0.445; H -2.242 2.950 -1.265; H -1.021 3.817 -0.757; O 3.685 -0.418 -2.977; H 3.151 -1.224 -2.809; H 4.167 -0.605 -3.797; O 4.083 4.061 -0.752; H 3.473 4.652 -0.249; H 3.856 3.176 -0.394; O 2.114 5.397 0.668; H 1.971 4.941 1.539; H 2.195 6.340 0.878; O -3.514 -0.352 0.987; H -3.969 -0.573 1.815; H -3.104 0.513 1.154; O -3.051 2.410 -2.715; H -4.014 2.362 -2.617; H -2.767 1.488 -2.921; O 1.636 1.428 -3.093; H 2.417 0.824 -3.139; H 1.988 2.353 -3.171; O 6.276 3.465 0.775; H 6.643 4.196 1.297; H 5.598 3.872 0.181; O 2.396 4.034 -3.008; H 1.602 4.350 -2.520; H 3.095 4.045 -2.314; O 1.792 4.132 3.059; H 1.286 4.662 3.694; H 1.345 3.260 3.043; O -0.002 -2.577 2.872; H -0.491 -3.412 2.891; H -0.320 -2.120 2.054; O 0.300 4.844 -1.304; H -0.088 5.689 -1.581; H 0.905 5.072 -0.553"}, {"species": "[Si(C₃H₂O₄)₂(OH)(H₂O)]⁻", "spin": "singlet", "coordination_number": 6, "shape": "octahedral", "opposite_each_other": ["H₂O and carboxyl O of C₃H₂O₄", "OH and carboxyl O of C₃H₂O₄", "carboxyl O of C₃H₂O₄ and carboxyl O of C₃H₂O₄"], "bonds_to_the_centre": [{"donor": "carboxyl O of C₃H₂O₄", "B3LYP-D4_lengths_Å": [1.768, 1.771, 1.778, 1.791], "ωB97M-V_bond_orders": [0.52, 0.51, 0.51, 0.5]}, {"donor": "OH", "B3LYP-D4_lengths_Å": [1.69], "ωB97M-V_bond_orders": [0.65]}, {"donor": "H₂O", "B3LYP-D4_lengths_Å": [1.945], "ωB97M-V_bond_orders": [0.35]}], "ωB97M-V_charges_e": {"Si": 1.83, "C₃H₂O₄, on average": -1.26, "OH": -0.54, "H₂O": 0.24}, "most_positive_proton": {"on": "O", "ωB97M-V_charge_e": 0.45, "B3LYP-D4_bond_length_Å": 0.973}, "ωB97M-V_levels_eV": {"highest filled": -10.237, "lowest empty": 0.779}, "ωB97M-V_dipole_D": 6.69, "ωB97M-V_SMD_solvation_energy_kJ_per_mol": -283.0, "CCSD_T1_diagnostic": 0.0158, "B3LYP-D4_zero_point_energy_kJ_per_mol": 403.1, "symmetry_number": 0.5, "searched": {"relaxations by the learned potential": 308, "constitutions ranked by DFT": 30, "forms that DFT began to relax": 9}, "other_forms": [{"form": "[Si(C₃H₂O₄)(C₃H₃O₄)(OH)₂]⁻", "spin": "singlet", "shape": "trigonal bipyramidal", "donors": {"carboxyl O of C₃H₂O₄": 2, "carboxyl O of C₃H₃O₄": 1, "OH": 2}, "the_ligands'_movable_protons_are_on": {"carboxyl O": 1}, "free_energy_above_it_with_no_outer_waters_kJ_per_mol": {"ωB97M-V": -9.3, "PBE0-D3(BJ)": -18.1, "r²SCAN-D4": -16.5, "LC-ωPBE-D3(BJ)": -9.3}}, {"form": "[Si(C₃H₂O₄)₂(OH)]⁻", "spin": "singlet", "shape": "trigonal bipyramidal", "donors": {"carboxyl O of C₃H₂O₄": 4, "OH": 1}, "free_energy_above_it_with_no_outer_waters_kJ_per_mol": {"ωB97M-V": -8.2, "PBE0-D3(BJ)": -14.0, "r²SCAN-D4": -9.2, "LC-ωPBE-D3(BJ)": -10.3}}], "B3LYP-D4_harmonic_wavenumbers_cm⁻¹": "53 57 67 98 116 131 155 202 238 240 270 276 290 319 340 352 364 390 395 400 431 442 463 466 495 524 567 570 575 642 645 728 760 771 811 818 825 934 969 971 973 985 993 1002 1174 1179 1295 1301 1316 1328 1366 1377 1384 1410 1568 1682 1686 1710 1734 3053 3055 3162 3165 3716 3792 3832", "B3LYP-D4_atoms_Å": "Si 0.000 0.000 0.000; O -1.407 0.541 0.929; C -1.469 1.428 1.887; O -2.520 1.653 2.479; C -0.194 2.159 2.259; C 0.771 2.432 1.123; O 0.859 1.536 0.173; O 1.462 3.444 1.109; H -0.438 3.094 2.774; H 0.341 1.514 2.978; O 0.663 -0.656 1.528; C 1.906 -0.876 1.878; O 2.188 -1.279 3.000; C 2.979 -0.588 0.851; C 2.594 -0.898 -0.580; O 1.351 -0.687 -0.929; O 3.420 -1.316 -1.384; H 3.180 0.498 0.898; H 3.905 -1.109 1.115; O -0.819 0.378 -1.430; O -0.845 -1.751 -0.077; H -0.315 0.185 -2.231; H -0.947 -2.230 0.764; H -1.705 -1.764 -0.532", "forms_compared_with_outer_waters": {"about": "Each is from its own search, and as DFT left it. Their free energies are by ωB97M-V and the learned potential's vibrations, and are unsure by about 10 kJ/mol. ", "forms": [{"form": "[Si(C₃H₂O₄)₂(OH)(H₂O)]⁻", "spin": "singlet", "shape": "octahedral", "donors": {"carboxyl O of C₃H₂O₄": 4, "OH": 1, "H₂O": 1}, "free_energy_kJ_per_mol": 0}, {"form": "[Si(C₃H₂O₄)(C₃H₃O₄)(OH)₂]⁻", "spin": "singlet", "shape": "trigonal bipyramidal", "donors": {"carboxyl O of C₃H₂O₄": 2, "carboxyl O of C₃H₃O₄": 1, "OH": 2}, "the_ligands'_movable_protons_are_on": {"carboxyl O": 1}, "free_energy_kJ_per_mol": 32}]}, "its_clusters_with_outer_waters": [{"hydrogen_bonds_given_to_the_outer_waters": 3, "hydrogen_bonds_taken_from_them": 8, "ωB97M-V_charge_on_them_e": -0.14, "B3LYP-D4_bonds_to_the_centre_Å": {"carboxyl O of C₃H₂O₄": [1.776, 1.783, 1.799, 1.799], "OH": [1.696], "H₂O": [1.835]}, "ωB97M-V_chemical_potential_less_that_with_no_outer_waters_kJ_per_mol": -34.9}], "the_first_cluster's_B3LYP-D4_atoms_Å": "Si 0.000 0.000 0.000; O -1.486 0.099 0.980; C -1.729 0.715 2.086; O -2.815 0.568 2.664; C -0.652 1.590 2.681; C 0.308 2.226 1.697; O 0.573 1.600 0.591; O 0.847 3.301 1.968; H -1.101 2.359 3.319; H -0.045 0.938 3.335; O 0.778 -0.791 1.416; C 2.015 -0.793 1.797; O 2.341 -1.274 2.888; C 3.044 -0.158 0.893; C 2.732 -0.198 -0.585; O 1.487 -0.167 -0.958; O 3.644 -0.237 -1.414; H 3.096 0.908 1.176; H 4.033 -0.589 1.083; O -0.847 0.661 -1.312; O -0.515 -1.697 -0.469; H -0.357 0.808 -2.157; H -0.573 -2.408 0.285; H -1.416 -1.688 -0.909; O -3.523 -3.630 1.440; H -3.854 -2.710 1.298; H -3.857 -3.887 2.312; O 0.326 1.183 -3.713; H 1.207 0.754 -3.857; H -0.235 0.856 -4.432; O -4.313 -1.047 0.928; H -5.258 -0.843 1.005; H -3.853 -0.450 1.565; O 0.081 -2.747 3.805; H 0.839 -2.161 3.590; H -0.626 -2.159 4.155; O -0.791 -3.493 1.312; H -0.472 -3.220 2.210; H -1.774 -3.573 1.397; O 4.962 2.381 2.499; H 4.375 2.855 1.857; H 5.480 3.079 2.927; O -2.922 -1.202 -1.519; H -2.470 -0.339 -1.623; H -3.469 -1.103 -0.708; O -2.309 2.887 -0.679; H -1.796 2.078 -0.923; H -3.224 2.676 -0.913; O 3.518 0.942 4.407; H 3.191 0.150 3.944; H 4.013 1.446 3.720; O 2.818 0.072 -4.026; H 2.777 -0.809 -4.429; H 3.123 -0.086 -3.099; O 3.282 3.601 0.699; H 3.465 4.546 0.586; H 2.378 3.559 1.093; O -2.043 -1.227 4.822; H -2.759 -1.830 5.074; H -2.441 -0.632 4.158"}], "run_times": ["a search by a learned potential (OrbMol-v2, with a cheap continuum), with single points by B3LYP-D4 in C-PCM water in PySCF (31 atoms): 585 s on 16 vCPUs (Intel Xeon).", "relaxation of the likeliest forms by B3LYP-D4 in C-PCM water, in PySCF, 3 runs (27 to 28 atoms): 377 to 814 s each on 16 vCPUs (AMD EPYC, Intel Xeon).", "a search by a learned potential (OrbMol-v2, with a cheap continuum), with single points and forces by B3LYP-D4 in C-PCM water in PySCF, 3 runs (30 to 31 atoms): 881 to 1,605 s each on 16 vCPUs (AMD EPYC).", "a search by a learned potential (OrbMol-v2, with a cheap continuum), with single points by B3LYP-D4 in C-PCM water in PySCF (3 atoms): 18 s on 8 vCPUs (AMD EPYC).", "relaxation of the likeliest forms by B3LYP-D4 in C-PCM water, in PySCF (3 atoms): 17 s on 4 vCPUs (AMD EPYC).", "vibrations by B3LYP-D4 in C-PCM water, in PySCF (3 atoms): 5 s on 4 vCPUs (AMD EPYC).", "def2-TZVPD single points in PySCF, in four functionals in SMD water, and in ωB97M-V also in C-PCM and a vacuum (3 atoms): 11 s on 4 vCPUs (AMD EPYC).", "def2-TZVPD single points in PySCF, in four functionals in SMD water, and in ωB97M-V also in C-PCM and a vacuum, 10 runs (21 to 28 atoms): 605 to 1,368 s each on 8 vCPUs (AMD EPYC, Intel Xeon).", "vibrations by B3LYP-D4 in C-PCM water, in PySCF, 6 runs (21 to 28 atoms): 815 to 1,360 s each on 16 vCPUs (AMD EPYC, Intel Xeon).", "a search of outer waters by a learned potential (OrbMol-v2, with a cheap continuum), 4 runs (60 to 64 atoms): 757 to 1,403 s each on 32 vCPUs (AMD EPYC, Intel Xeon).", "relaxation with outer waters by B3LYP-D4 in C-PCM water, in PySCF, 4 runs (60 to 64 atoms): 732 to 1,464 s each on 32 vCPUs (AMD EPYC, Intel Xeon).", "def2-TZVPD single points in PySCF, in three functionals in SMD water, 3 runs (60 to 61 atoms): 1,361 to 1,406 s each on 32 vCPUs (AMD EPYC, Intel Xeon).", "def2-TZVPD single points in PySCF, in three functionals in SMD water (64 atoms): 1,009 s on 60 vCPUs (Intel Xeon).", "vibrations with outer waters by B3LYP-D4 in C-PCM water, in PySCF, 8 runs (60 to 64 atoms): 2,652 to 3,602 s each on 32 vCPUs (AMD EPYC, Intel Xeon).", "a search for forms with more bound waters by a learned potential (OrbMol-v2, with a cheap continuum), with single points by B3LYP-D4 in C-PCM water in PySCF (27 atoms): 103 s on 8 vCPUs (AMD EPYC)."]}